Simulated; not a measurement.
{"formula": "UOF4", "space_group": "R3m", "property": "dielectric response", "method": {"name": "r²SCAN perturbation theory, at 0 K", "program": "dft", "known_error": "In our tests against measurements, in r²SCAN, electronic permittivities under 5, in transition metals' compounds, were typically 10% off (4 crystals), but no tested crystal had Pa or a heavier actinide."}, "notes": ["The indices and the reflectance, at normal incidence, hold well below the gap and above the vibrations, and the polarisability is by Clausius and Mossotti's relation. A single permittivity is a mean over directions, and the single index and the reflectance follow from the mean electronic permittivity. The principal indices are listed lowest first, and the birefringence is their spread.", "Tensors have x along a and y in the plane of a and b, and a Born tensor is that of the atom at its site's listed position, with a row for each direction of the field. An element's sites are numbered in the structure's order.", "The listed frequencies are harmonic, at Γ and transverse, with each degenerate set given once. Stability away from Γ wasn't calculated.", "The values leave out spin–orbit coupling.", "The remaining notes are on the crystal's structure and ground state.", "Where empty 5f levels set the gap, that in r²SCAN can be far narrower than a hybrid functional's, and we haven't tested it against measurement.", "With spin–orbit coupling a gap in r²SCAN is usually too narrow, so it needn't be nearer the real one than the gap without."], "caution": "Some of these results are doubtful; see the notes after them.", "structure": {"cell": {"a": 13.348, "c": 5.68}, "sites": [["U", "9b", 0.1379, 0.8621, 0], ["O", "9b", 0.196, 0.804, 0.2012], ["F", "9b", 0.0748, 0.9252, 0.7718], ["F", "9b", 0.0774, 0.9226, 0.261], ["F", "18c", 0.0912, 0.3801, 0.7485]], "relaxed_in": "r²SCAN", "starting_structure": "a measured one from the Crystallography Open Database"}, "values": {"static_permittivity": null, "electronic_permittivity": 2.57, "ionic_permittivity": null, "refractive_index": 1.6, "principal_refractive_indices": [1.579, 1.616, 1.616], "birefringence": 0.037, "reflectance_below_the_gap": 0.054, "electronic_polarisability_Å3_per_formula_unit": 8.0, "static_permittivity_tensor": null, "electronic_permittivity_tensor": [[2.61, 0, 0], [0, 2.61, 0], [0, 0, 2.49]], "born_charges_e": [{"site": "U", "mean": 5.39, "tensor": [[5.16, 0.65, -0.7], [0.65, 5.91, 0.41], [-0.36, 0.21, 5.11]]}, {"site": "O", "mean": -0.84, "tensor": [[-0.86, 0.17, -0.42], [0.17, -0.67, 0.24], [-0.45, 0.26, -1.0]]}, {"site": "F1", "mean": -0.79, "tensor": [[-0.86, 0.29, -0.53], [0.29, -0.52, 0.3], [-0.65, 0.38, -0.98]]}, {"site": "F2", "mean": -0.85, "tensor": [[-0.88, 0.14, 0.54], [0.14, -0.72, -0.31], [0.45, -0.26, -0.97]]}, {"site": "F3", "mean": -1.45, "tensor": [[-1.73, 1.25, -0.8], [0.98, -1.55, 0.66], [-0.75, 0.81, -1.08]]}], "infrared_active_frequencies_cm-1": [10, 45, 57, 76, 84, 115, 134, 142, 181, 191, 191, 200, 211, 221, 235, 258, 259, 271, 326, 328, 460, 543, 554, 642, 647, 907, 916], "permittivity_that_each_adds": null, "other_optical_frequencies_cm-1": [50, 105, 146, 195, 225, 271, 304], "highest_polar_longitudinal_frequency_cm-1": 924}, "ground_state": {"method": "r²SCAN", "program": "dft", "energy_above_hull_meV_per_atom": 27, "magnetic_order": "none"}, "notes_on_the_results": {"notes": ["The static permittivity is too unsure to count as a result. A polar vibration, at 10 cm⁻¹, is too near zero to tell whether the crystal would distort, since for such a vibration a real frequency under 26 cm⁻¹ can't be told from an imaginary one. As calculated, the static permittivity would be 16.5 in the plane of a and b and 5.59 along c, with a mean of 12.9. The polar vibrations' mean frequency, weighted by what each adds and taken over inverse squares, is only roughly 17 cm⁻¹.", "The lowest optical vibration's kinetic energy is 68% F and 25% U, and the highest one's 90% O.", "The stiffness against its softest strain is too small, or too uncertain, to tell whether the structure is mechanically stable."]}, "run_times": {"this_property": ["r²SCAN DFPT Γ-point phonons, permittivity and Born charges with their ground state (18 atoms, 80 k-points, 96-point k-mesh for the field's response in a reduced basis): 14 min on 16 vCPUs (AMD EPYC)."]}}